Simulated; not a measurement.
{"formula": "TaB", "space_group": "Cmcm", "property": "pair of antisites", "of": {"defect": "B and Ta on each other's sites", "ends_as": "another defect, in which an exchanged atom lies far from the site that it was given", "charge": 0}, "method": {"name": "r²SCAN supercell, relaxed in a fixed cell", "program": "dft", "known_error": "It wasn't checked against measurement; in seven tests a larger cell changed it by up to 0.34 eV, and may change it by more where the two atoms aren't neighbours or leave their sites."}, "notes": ["Two nearby atoms of unlike elements, from among B and Ta, were exchanged in a supercell of 68 atoms that repeats every 9.3 Å, and all atoms were relaxed in the fixed cell.", "The values leave out spin–orbit coupling."], "caution": "Some of these results are doubtful; see the notes after them.", "values": {"energy_to_exchange_two_nearby_atoms_eV": 10.56}, "structure": {"cell": {"a": 3.279, "b": 8.683, "c": 3.155}, "sites": [["Ta", "4c", 0, 0.1455, 0.25], ["B", "4c", 0, 0.44, 0.25]], "relaxed_in": "r²SCAN", "starting_structure": "a measured one from the Crystallography Open Database"}, "ground_state": {"method": "r²SCAN", "program": "dft", "energy_above_hull_meV_per_atom": 0, "magnetic_order": "none"}, "notes_on_the_results": {"notes": ["The cheapest pair that stays exchanged is B–Ta (2.56 Å), whose exchange takes 10.56 eV.", "The exchanged Ta ends 1.2 Å from the site that it was given, so the energy is that of what the swap turns into, and not of a plain pair of antisites. The distances that shorten by 0.4 Å or more, to under 3.6 Å, are 1 B–Ta from 2.98 to 2.15 Å, 2 Ta–Ta from 4.06 to 3.42 Å, 1 B–Ta from 3.16 to 2.64 Å, 2 Ta–Ta from 4.16 to 3.58 Å, 4 B–B from 2.41 to 1.93 Å, 4 B–Ta from 4.01 to 3.11 Å and 4 more, which may include new bonds. Besides, 1 B and 1 Ta move by 0.9 to 1.2 Å.", "A learned potential (PET-OMat) gave DFT its first guess. It also pushed the atoms around this pair to look for other minima, and the lowest that it reached in that way led DFT to a higher form. Also relaxed: B–Ta (2.56 Å) from a pushed guess, 0.04 eV higher. B–Ta (2.39 Å) and B–Ta (2.42 Å) don't count, since in that potential one of the two atoms goes back to its own site."]}, "run_times": {"this_property": ["The learned potential PET-OMat, relaxations of a supercell with an antisite pair (68 atoms, 3 defect positions): 35 s on 16 vCPUs (AMD EPYC).", "r²SCAN relaxation in a fixed cell, 3 runs (68 atoms, 3×3×3 k-mesh): from 2.9 min (5 steps) to 8.8 min (7 steps) on 16 vCPUs, summing to 16 min.", "r²SCAN single point, 7 runs: from 8 s (4 atoms, 3,570 k-points) to 8.4 min (68 atoms, 210 k-points) on 16 vCPUs, summing to 27 min.", "r²SCAN single point (4 atoms, 459 k-points): 4 s on 4 vCPUs (AMD EPYC).", "Together these used 12 vCPU-hours.", "Its runs, timed or not, include those on the perfect crystal."]}}